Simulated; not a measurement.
{"formula": "RuIr3O8", "space_group": "Immm", "property": "vacancy", "of": {"defect": "Ir vacancy", "site": ["Ir", "2b", 0, 0.5, 0.5], "charge": 0}, "method": {"name": "r²SCAN supercell, relaxed in a fixed cell", "program": "dft", "known_error": "In 25 pure metals the vacancy's energy was 0.3 eV from the measured one on average and up to 1.1 eV off; no alloy or metallic compound was checked, and of magnetic compounds only two oxides, whose O vacancies were 0.3 and 0.9 eV too high."}, "notes": ["It is in a ferromagnetic supercell of 96 atoms that repeats every 11.0 Å.", "In the compound the chemical potential of Ir is at most its element's, and wherever it is lower, the vacancy costs less by as much.", "An element's sites are numbered in the order in which the structure lists them.", "The values leave out spin–orbit coupling.", "The remaining notes are on the crystal's structure and ground state.", "Without a U, r²SCAN can turn an insulating oxide or halide with moments into a metal.", "The magnetic orders were compared without spin–orbit coupling, which is strong on Ru, and can change which is lowest.", "r²SCAN can give a metal moments that are too large, or that the real one lacks, and can choose the wrong order."], "structure": {"cell": {"a": 6.301, "b": 6.342, "c": 6.346}, "sites": [["Ru", "2a", 0, 0, 0], ["Ir", "2b", 0, 0.5, 0.5], ["Ir", "4f", 0.2509, 0.5, 0], ["O", "4i", 0, 0, 0.3077], ["O", "4j", 0.5, 0, 0.3081], ["O", "8n", 0.2493, 0.1918, 0]], "relaxed_in": "r²SCAN", "starting_structure": "an ordered model of a disordered alloy, made by putting other elements into a structure from the Materials Project or the Crystallography Open Database and relaxing it with the learned potential PET-OMat"}, "values": {"formation_energy_with_its_atom_put_in_its_element_eV": 3.7, "the_same_with_no_atom_moved_eV": 5.2, "element_as": "fcc Ir (space group Fm-3m)", "change_of_net_moment_muB": 0.5}, "ground_state": {"method": "r²SCAN", "program": "dft", "energy_above_hull_meV_per_atom": 0, "magnetic_order": "ferromagnetic"}, "notes_on_the_results": {"notes": ["Of the sites that DFT relaxed, the cheapest is Ir1.", "Relaxing moves the nearest atoms: 6 O by 0.12 Å outwards on average.", "A learned potential (PET-OMat) gave DFT its first guesses, and found no other low minimum by pushing the atoms around this vacancy. Also relaxed: Ir2, 0.24 eV higher (its largest move is O's 0.13 Å). That comparison is only on the relaxation's coarser k-points."]}, "run_times": {"this_property": ["The learned potential PET-OMat, relaxations of a supercell with a vacancy (95 atoms, 2 defect positions): 1.8 min on 16 vCPUs (AMD EPYC).", "r²SCAN relaxation in a fixed cell, 3 runs (3×3×3 k-mesh, spin-polarised, 5 steps): from 2.1 min to 3.6 min (both of those: 95 atoms) on 16 vCPUs (AMD EPYC), summing to 8.1 min.", "r²SCAN single point, 4 runs (spin-polarised): from 22 s (12 atoms, 1,536 k-points) to 5.8 min (95 atoms, 192 k-points) on 16 vCPUs (AMD EPYC), summing to 11 min.", "r²SCAN single point (12 atoms, 6×6×6 k-mesh, spin-polarised): 34 s on 4 vCPUs (Intel Xeon).", "Together these used 5.6 vCPU-hours.", "Its runs, timed or not, include those on the perfect crystal, but not any shared ones behind its element's energy."]}}